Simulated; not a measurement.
{"formula": "HfTi2InC", "space_group": "P4/mmm", "property": "Bader charges", "method": {"name": "r²SCAN, with Bader's analysis of the density", "program": "our DFT code", "known_error": "In our tests on over 100 crystals, our DFT code's and VASP's mean charges of an element differed by 0.01 e in the median, and by about 0.3 e at most, in perchlorates, where our DFT code's match a calculation with all the electrons."}, "notes": ["A Bader charge is not an oxidation state: in a salt it's usually smaller, and in an alloy it also counts how the atoms share the space.", "Our own script averages the atoms' charges, and gives any maximum of the density on a bond between two like atoms of a non-metal or metalloid to those atoms.", "Electrons between the atoms, as in an electride, count as an atom's unless the density has a maximum there.", "The values leave out spin–orbit coupling."], "caution": "The crystal's structure or ground state is in some doubt; see the notes after the results.", "values": {"mean_charges_e": {"Hf": 1.38, "Ti": 1.26, "In": -1.51, "C": -2.38}, "mean_basin_volumes_Å3": {"Hf": 15.1, "Ti": 11.7, "In": 28.3, "C": 14.5}}, "structure": {"cell": {"a": 4.252, "c": 4.497}, "sites": [["Hf", "1a", 0, 0, 0], ["Ti", "2e", 0, 0.5, 0.5], ["In", "1c", 0.5, 0.5, 0], ["C", "1b", 0, 0, 0.5]], "relaxed_in": "r²SCAN", "starting_structure": "a calculated one from the Alexandria database"}, "ground_state": {"method": "r²SCAN", "program": "our DFT code", "energy_above_hull_meV_per_atom": 42, "magnetic_order": "ferrimagnetic", "kind_of_order_is_decided_in_this_method": false}, "notes_on_the_results": {"notes": ["The remaining notes are on the crystal's structure and ground state.", "The magnetic order is undecided, since the lowest states are too close to rank with confidence. DFT often gives a metal weak moments that the real one lacks, so this one's may not be real."]}, "run_times": {"this_property": ["Our DFT code, r²SCAN single point with Bader charges (10 atoms, 512 k-points, spin-polarised): 47 s on 16 vCPUs (AMD EPYC)."]}}